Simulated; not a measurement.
{"formula": "BaAl4O7", "space_group": "Pnma", "property": "band gap under pressure", "method": {"name": "r²SCAN, from cells of slightly less and more volume with the shape and atoms relaxed, at 0 K", "program": "dft", "known_error": "In our tests of r²SCAN on nine mostly stiff crystals without moments, the gap's dE/d ln V was on average 1.0 eV from the measured one and its dE/dP 7 meV per GPa, though a soft crystal's error per GPa can be many times that."}, "notes": ["The remaining notes are on the crystal's structure and ground state.", "The gap in r²SCAN is typically 20 to 30% too narrow, by our tests."], "structure": {"cell": {"a": 5.564, "b": 12.787, "c": 9.199}, "sites": [["Ba", "4c", 0.1293, 0.25, 0.0478], ["Al", "8d", 0.1293, 0.127, 0.6856], ["Al", "8d", 0.1785, 0.0752, 0.3377], ["O", "4c", 0.0564, 0.25, 0.7511], ["O", "8d", 0.0941, 0.6241, 0.726], ["O", "8d", 0.1641, 0.5642, 0.3092], ["O", "8d", 0.2417, 0.117, 0.5122]], "relaxed_in": "r²SCAN", "starting_structure": "a calculated one from the Materials Project"}, "values": {"gap_slope_with_pressure_meV_per_GPa": 73.2, "gap_slope_with_log_volume_eV": -5.87, "least_direct_gap_slope_with_log_volume_eV": -5.87, "hydrostatic_bulk_modulus_GPa": 80.2}, "ground_state": {"method": "r²SCAN", "program": "dft", "energy_above_hull_meV_per_atom": 17, "band_gap_eV": 4.48, "magnetic_order": "none"}, "notes_on_the_results": {"notes": ["With 2% less and more volume (steps of 0.02 in ln V), and the shape and atoms relaxed, the pressure changes by +1.64 and −1.57 GPa, which is a bulk modulus of 80.2 GPa. Each 1% of volume changes a by 0.37%, b by 0.32% and c by 0.32%.", "The r²SCAN gap changes by +122 meV when squeezed and by −113 meV when stretched, so dE/d ln V is −5.87 eV and dE/dP is 73.2 meV per GPa.", "The gap stays direct, so the least direct gap has nearly the same slope."]}, "run_times": {"this_property": ["r²SCAN relaxation in a fixed cell, 6 runs (48 atoms, 60 k-points): from 44 s (2 steps) to 93 s (6 steps) on 16 vCPUs (Intel Xeon), summing to 6.1 min.", "r²SCAN single point with band energies, 3 runs (48 atoms, 16 k-points, bands at 27 k-points): 11 to 20 s each on 16 vCPUs, summing to 48 s.", "Together these used 1.8 vCPU-hours."]}}